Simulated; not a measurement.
{"formula": "GaN", "space_group": "P6_3mc", "property": "point defect", "of": {"defect": "Ru on Ga's site"}, "method": {"name": "r²SCAN supercell at one k-point, searched from several starting structures in PBEsol, corrected for its size, and set against HSE06's band edges, with the energies of the states that are stable or nearly so from a larger supercell of 140 atoms", "program": "VASP 6.6.1, with our DFT code for the band edges and the permittivity, and pydefect 0.10.1 for the correction", "known_error": "Twenty-nine levels of Ti to Cu, nearly all in tetrahedral semiconductors, were 0.2 eV from measured ones on average, but both in gaps of over 3.5 eV were 0.8 too high; formation energies were 0.5 eV off for Schottky and Frenkel pairs, nearly all in halides, and a like calculation of neutral oxygen vacancies was 0.8 eV off; those tests had no larger supercell and no 4d or 5d guest."}, "notes": ["Charges from +3 to −3 were calculated, in a supercell of 72 atoms whose images lie 9.5 Å apart. There, at one mean-value k-point, away from Γ, VASP relaxed 28 defect structures with PBEsol, and then, with r²SCAN, the best at each charge that the defect held. A relaxation stops, often at its first step in the second functional, once it is predicted to gain under 4 meV more in the first or 8 meV in the second, and that gain is counted. One that runs out of steps may have up to 50 meV left. The size correction (after Kumagai and Oba) uses a static permittivity of 9.6 to 10.6 by axis.", "N₂ is taken as no richer than at 1000 K and 1 bar, and all else is at 0 K.", "The remaining notes are on the crystal's structure and ground state.", "The gap in r²SCAN is typically 20 to 30% too narrow, by our tests."], "caution": "Some of these results are doubtful; see the notes after them.", "structure": {"cell": {"a": 3.183, "c": 5.183}, "sites": [["Ga", "2b", "1/3", "2/3", 0], ["N", "2b", "1/3", "2/3", 0.3768]], "relaxed_in": "r²SCAN", "starting_structure": "a calculated one from the Materials Project"}, "values": {"host_band_gap_eV": 3.2, "stable_charges": [3, 2, 1, 0], "further_charges_may_be_stable": true, "transition_levels": [{"charges": "+3/+2", "above_valence_band_eV": 0.14, "below_conduction_band_eV": 3.06}, {"charges": "+2/+1", "above_valence_band_eV": 0.7, "below_conduction_band_eV": 2.5}, {"charges": "+1/0", "above_valence_band_eV": 2.34, "below_conduction_band_eV": 0.85, "kind": "electron localised at the defect"}], "formation_energy_with_fermi_level_at_valence_band_top_eV": {"+3": 1.92, "+2": 2.05, "+1": 2.75, "0": 5.09, "-1": 8.74}, "formation_energy_with_fermi_level_in_mid_gap_eV": 4.35, "growth_for_these_energies": {"favours_the_defect": "most", "chemical_potentials_from_elements_at_0_K_eV": {"Ru": -0.76, "Ga": -0.28}, "in_equilibrium_with": ["N₂ gas at 1000 K and 1 bar", "solid RuGa₂ from the Materials Project"]}, "unpaired_electrons": {"+3": 2, "+2": 1, "+1": 0, "0": 1}, "capture_of_a_carrier": {"charge_before": 0, "captures": "hole", "zero_phonon_line_eV": 2.34, "relaxation_energy_eV": 0.55, "mean_phonon_energy_meV": 71, "huang_rhys_factor": 7.7, "classical_barrier_to_nonradiative_capture_eV": 1.47, "emission_peak_if_radiative_eV": 1.79, "emission_width_at_300_K_eV": 0.5}}, "ground_state": {"method": "r²SCAN", "program": "our DFT code", "energy_above_hull_meV_per_atom": 0, "magnetic_order": "none"}, "notes_on_the_results": {"notes": ["Aligned by the mean electrostatic potential, HSE06's valence-band top lies 0.56 eV below r²SCAN's, and its conduction-band bottom 0.30 eV above r²SCAN's, whose gap is 2.34 eV with the supercell's settings. Unless it is said below, a deep level stays put while those edges move, so its depth changes by that edge's shift.", "With r²SCAN, VASP also relaxed the states that are stable or nearly so in a larger supercell, of 140 atoms whose images lie 12.2 Å apart, and corrected them likewise. That changed their energies by −0.03 eV at +3, +0.12 eV at +2, +0.12 eV at +1, +0.13 eV at 0 and +0.19 eV at 0 with the electron trapped. The results include those changes, while the structures, the relaxation that follows a capture and any other state's energy are the first cell's. Counting from the valence-band top, the first cell alone gave (+2/+1) at 0.69 eV; (+1/0) at 2.28 eV. A still larger cell might move (+3/+2) and the formation energy by up to as much again, either way.", "At the level (+1/0) the electron is localised on a single Ru (one with 4 N neighbours). Its energy is taken from the orbital that it fills, in the distorted cell with that orbital empty, since r²SCAN would spread it out, and moves with the conduction-band bottom from r²SCAN to HSE06. It isn't known whether the defect can turn negative, since no starting structure put a second electron into the first one's distortion.", "At a charge of +1, it has 4 N at 1.95 to 2.01 Å, where Ga had 4 N at 1.95 Å. At a charge of +2, with one unpaired electron and 66% of the atoms' spin on one Ru, it has 4 N at 1.90 to 1.95 Å, where Ga had 4 N at 1.95 Å. At a charge of +3, with two unpaired electrons and 60% of the atoms' spin on one Ru, it has 4 N at 1.89 Å, where Ga had 4 N at 1.95 Å. At a charge of 0 the defect has the localised electron. 64% of its orbital is on one Ru, with 16% in all on two N nearby. The Ru's 4 bonds to N, of 1.95 to 2.01 Å, lengthen by 0.05 Å.", "At a charge of −1 it or the atoms near it can rearrange, but the best such structure that was found misses being stable by 0.45 eV where it comes nearest: it has 4 N at 1.93 to 2.14 Å, where Ga had 4 N at 1.95 Å, and lies 0.5 Å off the site.", "At a charge of 0 the defect can capture a hole from the valence-band top, which frees 2.34 eV. The atoms then move, by 1.6 amu^½ Å in mass-weighted distance, and give 0.55 eV to phonons, so the emission peaks at 1.79 eV. Of that relaxation, 0.17 eV is the correction for the cell's size, mostly for the ions' polarisation beyond it. The motion and its forces are only those within the cell. By the forces that set off that motion, the phonons' mean energy is 71 meV, and so the Huang–Rhys factor is 7.7. That makes the band 0.46 eV wide at half its height in the cold, and 0.50 eV at 300 K. The two states' parabolas cross 1.5 eV up, which is the classical barrier to capture without light. Any error in HSE06's gap passes into these energies. Stiff modes rule the phonons' mean energy, so the Huang–Rhys factor is a lower bound. This isn't the light of a transition within Ru's own d or f shells, which wasn't calculated. In our tests in GaN, this method's emission peaks were 0.15 to 0.9 eV too low.", "Where Ru has a partly filled d or f shell, its levels are less sure, since r²SCAN misplaces such a shell. That near the valence-band top, and at so high a charge, (+3/+2) may not lie in the gap at all, given the error of the correction for the cell's size.", "With the Fermi level at the valence-band top, the formation energy is 12.50 eV at a charge of −2 and 16.76 eV at −3. By these runs those charges are never stable, and in a larger cell the defect may not keep them.", "The size correction reaches 2.0 eV in the first supercell, so the energy at a charge of +3 is less sure. The level (+3/+2) lies inside r²SCAN's own valence band, and would leave the gap if it moved with that edge to HSE06's. Each charge's spin was chosen at a k-point that splits degenerate levels, and in PBEsol unless another came close there, so a higher one may be the true one. Only the nearest neighbours are listed, so longer bonds may be left out. HSE06 often makes so wide a gap too narrow, by a few tenths of an eV or, in the widest, by over 2 eV, so levels may lie further from one edge or both than is given, and one just inside the true gap may be missed. The edges' error also passes into the formation energies of charged states, and of those with a shallow or localised carrier.", "The functionals r²SCAN and HSE06 agree that this defect can turn positive (a donor level), but not on its charges: in r²SCAN it is stable at a charge of +3, +2, +1 and 0; in HSE06 at +2, +1 and 0. A level counts here however deep it is, and needn't dope the crystal. Further charges may be stable in each. Of the levels that can be compared, (+2/+1) differs most: r²SCAN and HSE06 put it 22% and 15% of the way up their gaps, and differ by 7% of the gap. These results aren't independent: the hybrid starts from r²SCAN's structures and spins and tries no other charge, and r²SCAN takes HSE06's band edges. The defect wasn't calculated in DD-RSH-CAM.", "Across a series of dopants on Ga's site in this crystal, r²SCAN, HSE06 and DD-RSH-CAM mostly agree on the trend of the levels that all three give as values. Among 13 dopants, 24 pairs of those levels have the same charges and lie at least 5% of the gap apart in some functional, and all three put 23 of these pairs in the same order. That leaves out any level that one of them doesn't settle, on which they may agree less. On whether a dopant can turn positive, negative, both or neither anywhere in the gap, they agree for 11 of the 13 whose stable charges all three give."]}, "run_times": {"this_property": ["Our DFT code, r²SCAN single point (4 atoms, 245 k-points): 5 s on 4 vCPUs (AMD EPYC).", "Our DFT code, HSE06 single point (4 atoms, 245 k-points): 9 s on 16 vCPUs (AMD EPYC).", "Our DFT code, r²SCAN single point with band energies (4 atoms, 486 k-points, bands at 4 k-points): 3 s on 4 vCPUs (AMD EPYC).", "Our DFT code, r²SCAN DFPT Γ-point phonons, permittivity and Born charges with their ground state (4 atoms, 486 k-points, further k-points of its own for the field's response): 17 s on 4 vCPUs (AMD EPYC).", "pydefect, finite-size charge corrections, 41 runs: 2 to 4 s each on 4 vCPUs (AMD EPYC), summing to 1.8 min.", "Its runs, timed or not, include those on the perfect crystal, and any on an element, but not those behind its hull of competing phases."]}}